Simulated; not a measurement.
{"formula": "SbF3", "space_group": "C2/m", "property": "band gap", "method": {"name": "HSE06, without phonons or spin–orbit coupling, but for the values that name the coupling", "program": "dft"}, "notes": ["The change that spin–orbit coupling makes to the gap is from HSE06 made self-consistent with it.", "Coordinates of k are in the reciprocal axes of the conventional cell."], "structure": {"cell": {"a": 8.146, "b": 7.089, "c": 4.296, "beta": 90.72}, "sites": [["Sb", "4i", 0.2393, 0, 0.4017], ["F", "4i", 0.0859, 0, 0.742], ["F", "8j", 0.137, 0.3162, 0.3221]], "relaxed_in": "r²SCAN+rVV10", "starting_structure": "a calculated one from the Alexandria database"}, "values": {"band_gap_eV": 5.41, "gap_type": "indirect", "valence_top_at": "zone-boundary point k = (1, 0, −0.5)", "conduction_bottom_at": "zone-boundary point k = (1, 0, 0)", "least_direct_gap_eV": 6.04, "least_direct_gap_at": "zone-boundary point k = (1, 0, 0)", "band_gap_with_spin_orbit_eV": 5.37, "least_direct_gap_with_spin_orbit_eV": 6.0}, "measured": ["Measured on SbF3 (Ama2): optical gap 4.3 eV (UV-vis-NIR absorption edge)."], "ground_state": {"method": "r²SCAN+rVV10", "program": "dft", "energy_above_hull_meV_per_atom": 38, "band_gap_eV": 4.51, "band_gap_with_spin_orbit_eV": 4.47, "magnetic_order": "none"}, "notes_on_the_results": {"notes": ["The remaining notes are on the crystal's structure and ground state.", "The crystal lies 38 meV per atom above another structure of this formula, a measured one (COD 1527327) in space group Ama2."], "on_the_method": {"known_error": "In our tests on ten ionic halides to which it gave 4 to 6 eV, HSE06 was 1.1 to 2.6 eV narrower than the measured band gap."}}, "run_times": {"this_property": ["HSE06 single point with band energies, 2 runs (8 atoms): 7 s (36 k-points, bands at 2 k-points) and 13 s (50 k-points, bands at 4 k-points) on 16 vCPUs.", "HSE06+SOC single point with band energies (8 atoms, 36 k-points, bands at 2 k-points): 46 s on 16 vCPUs (Intel Xeon).", "Together these used 18 vCPU-minutes."]}}